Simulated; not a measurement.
{"material": "amorphous SiO₂/largely crystalline HfO₂ with an oxide layer of 75% La and 25% Ga", "family": "dipole layers between amorphous silica and largely crystalline hafnia", "design": {"dopant": "La", "codopant": "Ga", "share": 25}, "added_cations_1e14_per_cm2": {"Ga": 1.81, "La": 5.44}, "method": "Learned potentials made this structure. NEP89 quenched the two films, and PET-MAD relaxed them, and then, with every mass set to 25 u, melted the middle of the stack at 5000 K, held it at 3200 K for 4.5 ps, cooled it to 1400 K in 9 ps and then to 100 K, and relaxed it. r²SCAN at 500 eV (PAW, Γ point, dipole correction) then relaxed it for up to 12 steps, towards 0.12 eV/Å. Atoms tagged 0 stayed where the potentials put them, and those tagged 2 moved as one body. The undoped stacks' and crystalline oxides' values were calculated beforehand in the DFT code, with the same PAW files. A threshold shift is the vacuum step of a blank, which is the same stack with a layer of HfO₂, less this stack's.", "check_against_measurements": "This method missed its check: for six elements, differences between mean shifts were 0.32 V off, where 0.25 was allowed and predicting no change gives 0.44. That supports a large change's direction, and not its size. The other quantities are unchecked. No measured shift was compared for Ga.", "limits": "There is no silicon channel, gate metal or fixed charge, and the layer was put at the interface by hand. The potentials have no explicit long-range electrostatics. PET-MAD's energies favour large dipoles more than r²SCAN's do, so it probably exaggerates differences between layers. The slab's free faces can set its gap. The melt's height is fixed by an assumed volume for each oxide, which the added thickness mostly repeats.", "note": "This is one small glass. Its step scatters from glass to glass by 0.6 to 1.2 V, depending on the layer, so only the mean of many is a prediction. A state's shares are as the DFT code divides it among the atoms, and another division would give other shares.", "zero_of_the_shifts": "The blank only adds HfO₂ to HfO₂, which should shift nothing, yet its vacuum step lies 0.26 ± 0.05 V from that of the stack with no layer, for an unknown cause. So the zero of these shifts is unsure by about that much, and those from the blank were mostly more negative than the measured ones.", "threshold_shift_of_all_cells_V": {"mean": -0.557, "standard_error": 0.062, "cells": 128, "mean_from_the_stack_with_no_layer": -0.292}, "r2SCAN": {"vacuum_step_hafnia_less_silica_eV": 0.547, "slab_gap_eV": 3.005, "highest_filled_state_shares": {"O": 0.96, "Si": 0.0, "Hf": 0.04, "Ga": 0.0, "La": 0.0}, "lowest_empty_state_shares": {"O": 0.57, "Si": 0.4, "Hf": 0.0, "Ga": 0.0, "La": 0.02}, "threshold_shift_V": -1.777, "largest_force_left_eV_per_angstrom": 0.26, "dopants": {"Ga": {"effective_coordination_number": 4.78, "oxygen_bond_angstrom": 1.921, "share_of_its_oxygens_on_Si": 0.0, "share_of_its_oxygens_on_Hf": 1.0}, "La": {"effective_coordination_number": 5.08, "oxygen_bond_angstrom": 2.415, "share_of_its_oxygens_on_Si": 0.48, "share_of_its_oxygens_on_Hf": 0.7}}, "Si_O_Si_bridges": 40, "oxygens_on_one_Si": 15, "O_O_bonds": 0}, "structure_from_the_learned_potentials": {"cell_angstrom": [10.5, 10.5, 29.0], "elements": "O Si O O Si Si O O O O O Si O Si O Si O O Si O O O O Si Si O Si O Si O Si O O O Si Si O O Si O O O Si O Si O Si Si Si O O O Si Si O O O Si O O O O O O O Si O O O O O O O O O Hf Hf O O O O O O O O Hf O O O O O O O Hf O O O O O O Hf Hf O O O O Hf O Hf Hf O O O Hf Hf O O O O Hf O O O Hf O Hf O O O Hf Hf Hf O Hf O Hf O Hf Hf Hf Hf O O Hf Ga O La O O O O Ga La O O O O La La O O La O La", "tags": "10000011001001100010110110111100101010111001000100110000111000100000101021221112222212211222121221111221111112211112122111212222222222111122111111111111111111111111", "positions_angstrom": [[8.324, 9.361, 9.537], [5.124, 1.172, 6.13], [5.323, 3.706, 8.468], [8.865, 1.651, 5.833], [7.66, 2.62, 6.352], [10.136, 1.412, 6.803], [8.169, 0.501, 12.362], [0.992, 4.694, 17.492], [8.237, 4.099, 6.1], [4.528, 6.225, 8.474], [10.474, 8.905, 11.889], [8.641, 9.618, 7.96], [7.549, 8.554, 5.109], [4.87, 1.506, 11.223], [7.805, 7.177, 16.427], [0.167, 6.698, 8.494], [8.772, 8.165, 7.258], [3.753, 8.69, 8.935], [3.024, 10.109, 9.349], [9.89, 0.076, 7.682], [9.051, 2.206, 10.402], [5.569, 0.875, 12.577], [0.75, 8.021, 7.698], [9.896, 7.434, 11.512], [2.49, 9.894, 14.555], [2.434, 0.303, 7.994], [7.341, 8.482, 10.495], [8.258, 7.486, 11.415], [0.034, 4.796, 16.147], [3.358, 4.552, 9.892], [5.025, 7.752, 8.519], [9.002, 6.321, 5.29], [6.108, 1.847, 10.205], [10.246, 2.674, 7.832], [1.581, 9.198, 11.849], [6.013, 2.256, 8.665], [2.329, 7.782, 12.159], [3.163, 4.462, 7.071], [10.333, 2.533, 9.502], [10.181, 2.084, 12.879], [6.435, 9.223, 11.587], [3.552, 1.296, 5.75], [1.809, 5.321, 6.769], [4.072, 10.196, 14.641], [9.44, 5.14, 6.318], [1.423, 5.681, 8.322], [2.34, 0.419, 6.384], [8.768, 2.027, 12.13], [8.935, 7.883, 5.65], [7.305, 10.165, 7.236], [1.806, 9.726, 10.336], [6.776, 9.55, 14.209], [4.047, 4.688, 8.463], [1.264, 8.144, 6.149], [5.156, 1.198, 7.768], [0.493, 4.634, 6.048], [6.224, 7.706, 9.614], [6.782, 10.291, 12.778], [1.995, 10.306, 12.996], [9.471, 5.82, 7.796], [0.996, 1.225, 5.978], [10.416, 8.448, 5.245], [10.283, 6.472, 12.733], [2.024, 6.709, 5.902], [6.22, 2.295, 5.64], [6.49, 9.203, 6.187], [7.465, 2.416, 7.956], [5.609, 8.139, 7.043], [10.387, 7.0, 10.032], [2.268, 9.375, 5.862], [1.163, 2.735, 10.244], [5.518, 10.246, 5.453], [4.403, 5.006, 23.842], [0.395, 1.498, 20.212], [6.887, 10.255, 22.074], [8.362, 3.255, 23.461], [7.424, 5.2, 17.476], [5.605, 8.593, 20.129], [2.031, 8.342, 14.792], [1.638, 3.252, 22.075], [4.405, 8.504, 23.838], [6.884, 3.256, 22.078], [9.61, 3.264, 21.874], [4.406, 1.505, 23.838], [3.038, 6.801, 18.999], [5.772, 5.006, 22.368], [4.363, 10.257, 21.881], [4.318, 3.704, 17.43], [0.73, 3.595, 15.236], [1.638, 6.752, 22.077], [1.963, 1.5, 23.888], [9.657, 1.507, 23.827], [3.738, 9.154, 17.047], [0.524, 5.002, 22.36], [8.372, 8.605, 19.412], [7.217, 8.506, 23.889], [1.962, 5.0, 23.89], [6.849, 3.381, 18.363], [0.333, 8.425, 20.297], [6.095, 1.748, 20.269], [8.086, 2.743, 19.769], [0.527, 8.501, 22.358], [4.359, 6.757, 21.883], [8.188, 5.432, 19.29], [1.722, 2.165, 17.456], [0.346, 5.068, 20.196], [6.296, 10.319, 19.308], [3.038, 5.718, 15.856], [5.37, 9.229, 15.836], [0.528, 1.501, 22.357], [7.218, 1.504, 23.888], [5.64, 6.293, 17.875], [8.186, 0.756, 19.537], [10.057, 10.142, 19.581], [0.937, 3.338, 19.303], [1.963, 8.503, 23.889], [3.424, 2.913, 14.687], [6.886, 6.755, 22.079], [1.64, 10.252, 22.072], [1.51, 6.609, 13.837], [4.128, 2.765, 11.866], [5.249, 7.407, 15.174], [9.656, 5.007, 23.834], [4.756, 3.117, 19.344], [9.658, 8.503, 23.829], [8.363, 6.753, 23.462], [4.358, 3.26, 21.883], [9.61, 6.756, 21.873], [7.216, 5.005, 23.891], [3.108, 3.251, 23.467], [8.364, 10.253, 23.459], [5.775, 1.504, 22.367], [9.613, 10.256, 21.873], [3.11, 10.251, 23.465], [8.961, 4.505, 16.291], [2.696, 3.701, 16.328], [1.436, 9.983, 18.55], [4.775, 6.752, 19.701], [3.11, 6.751, 23.467], [5.776, 8.505, 22.366], [2.835, 0.376, 17.637], [2.839, 3.182, 19.613], [5.394, 4.896, 20.223], [9.599, 6.776, 19.779], [4.812, 5.92, 16.253], [3.958, 0.509, 10.318], [1.742, 7.547, 17.373], [10.055, 7.255, 17.907], [9.573, 2.782, 18.417], [0.348, 6.213, 15.426], [1.739, 0.302, 15.676], [8.464, 8.52, 17.521], [7.278, 6.658, 14.196], [2.457, 5.137, 12.966], [5.709, 5.504, 12.873], [9.532, 10.084, 17.418], [7.668, 3.058, 12.668], [10.188, 1.535, 16.426], [1.831, 2.824, 12.79], [6.283, 4.92, 15.606], [6.645, 9.679, 17.403], [5.64, 3.356, 13.787], [4.575, 0.869, 18.55], [4.0, 5.958, 11.453]]}, "structure_after_r2SCAN": {"cell_angstrom": [10.5, 10.5, 29.0], "elements": "O Si O O Si Si O O O O O Si O Si O Si O O Si O O O O Si Si O Si O Si O Si O O O Si Si O O Si O O O Si O Si O Si Si Si O O O Si Si O O O Si O O O O O O O Si O O O O O O O O O Hf Hf O O O O O O O O Hf O O O O O O O Hf O O O O O O Hf Hf O O O O Hf O Hf Hf O O O Hf Hf O O O O Hf O O O Hf O Hf O O O Hf Hf Hf O Hf O Hf O Hf Hf Hf Hf O O Hf Ga O La O O O O Ga La O O O O La La O O La O La", "tags": "10000011001001100010110110111100101010111001000100110000111000100000101021221112222212211222121221111221111112211112122111212222222222111122111111111111111111111111", "positions_angstrom": [[8.335, 9.388, 9.531], [5.124, 1.172, 6.13], [5.323, 3.706, 8.468], [8.865, 1.651, 5.833], [7.66, 2.62, 6.352], [10.136, 1.412, 6.803], [8.144, 0.52, 12.254], [0.631, 5.03, 17.107], [8.237, 4.099, 6.1], [4.528, 6.225, 8.474], [10.387, 8.898, 11.861], [8.641, 9.618, 7.96], [7.549, 8.554, 5.109], [4.788, 1.494, 11.187], [7.31, 7.64, 16.004], [0.167, 6.698, 8.494], [8.772, 8.165, 7.258], [3.753, 8.69, 8.935], [2.975, 10.083, 9.335], [9.89, 0.076, 7.682], [9.051, 2.347, 10.464], [5.542, 0.938, 12.525], [0.75, 8.021, 7.698], [9.858, 7.403, 11.488], [2.422, 10.062, 14.254], [2.434, 0.303, 7.994], [7.331, 8.508, 10.456], [8.21, 7.503, 11.391], [-0.275, 5.245, 15.743], [3.309, 4.546, 9.849], [5.025, 7.752, 8.519], [9.002, 6.321, 5.29], [6.054, 1.825, 10.19], [10.246, 2.674, 7.832], [1.475, 9.237, 11.709], [6.013, 2.256, 8.665], [2.275, 7.859, 12.007], [3.163, 4.462, 7.071], [10.318, 2.522, 9.504], [10.08, 2.082, 13.027], [6.384, 9.301, 11.463], [3.552, 1.296, 5.75], [1.809, 5.321, 6.769], [4.01, 10.284, 14.354], [9.44, 5.14, 6.318], [1.423, 5.681, 8.322], [2.34, 0.419, 6.384], [8.716, 2.067, 12.177], [8.935, 7.883, 5.65], [7.305, 10.165, 7.236], [1.66, 9.696, 10.169], [6.717, 9.568, 14.061], [4.047, 4.688, 8.463], [1.264, 8.144, 6.149], [5.156, 1.198, 7.768], [0.493, 4.634, 6.048], [6.246, 7.702, 9.57], [6.737, 10.35, 12.676], [1.938, 10.444, 12.702], [9.471, 5.82, 7.796], [0.996, 1.225, 5.978], [10.416, 8.448, 5.245], [10.297, 6.346, 12.568], [2.024, 6.709, 5.902], [6.22, 2.295, 5.64], [6.49, 9.203, 6.187], [7.465, 2.416, 7.956], [5.609, 8.139, 7.043], [10.319, 7.04, 9.983], [2.268, 9.375, 5.862], [1.188, 2.584, 10.189], [5.518, 10.246, 5.453], [4.084, 5.366, 23.296], [0.098, 1.839, 19.695], [6.569, 10.614, 21.529], [8.044, 3.615, 22.916], [7.113, 5.581, 17.081], [5.273, 8.957, 19.62], [1.881, 8.561, 14.536], [1.319, 3.611, 21.53], [4.086, 8.863, 23.293], [6.566, 3.616, 21.533], [9.291, 3.623, 21.328], [4.087, 1.864, 23.293], [2.681, 7.041, 18.519], [5.454, 5.366, 21.823], [4.044, 10.617, 21.336], [4.112, 4.389, 16.964], [0.508, 4.114, 14.806], [1.319, 7.111, 21.532], [1.644, 1.859, 23.343], [9.339, 1.867, 23.282], [3.511, 9.399, 16.758], [0.205, 5.362, 21.815], [8.03, 8.978, 18.966], [6.898, 8.866, 23.344], [1.643, 5.359, 23.345], [6.493, 3.73, 17.825], [0.008, 8.726, 19.727], [5.802, 2.14, 19.758], [7.758, 3.157, 19.248], [0.208, 8.861, 21.813], [4.04, 7.117, 21.338], [7.859, 5.61, 18.934], [1.324, 2.403, 16.964], [0.01, 5.45, 19.691], [6.035, 10.7, 18.873], [2.661, 6.005, 15.425], [5.188, 9.187, 15.58], [0.209, 1.861, 21.812], [6.899, 1.864, 23.343], [5.367, 6.783, 17.402], [7.902, 1.137, 19.028], [9.752, 10.509, 19.087], [0.544, 3.688, 18.852], [1.644, 8.863, 23.344], [3.16, 3.11, 14.592], [6.568, 7.114, 21.534], [1.321, 10.612, 21.527], [1.553, 6.7, 13.737], [4.006, 2.732, 11.787], [4.887, 7.467, 14.666], [9.337, 5.367, 23.289], [4.477, 3.507, 18.834], [9.339, 8.863, 23.284], [8.045, 7.113, 22.917], [4.039, 3.62, 21.338], [9.291, 7.116, 21.328], [6.897, 5.364, 23.346], [2.789, 3.61, 22.922], [8.045, 10.613, 22.914], [5.456, 1.864, 21.822], [9.294, 10.615, 21.328], [2.791, 10.611, 22.919], [8.631, 5.044, 15.79], [2.344, 4.012, 16.147], [1.176, 10.314, 18.117], [4.422, 7.134, 19.193], [2.791, 7.111, 22.922], [5.457, 8.865, 21.821], [2.6, 0.668, 17.2], [2.518, 3.62, 18.814], [5.091, 5.28, 19.688], [9.179, 7.112, 19.303], [4.479, 6.066, 15.89], [3.911, 0.44, 10.322], [1.327, 7.981, 17.064], [9.546, 7.493, 17.406], [9.236, 3.18, 17.896], [0.087, 6.699, 15.136], [1.633, 0.548, 15.271], [8.127, 8.92, 17.067], [7.132, 6.789, 13.88], [2.494, 5.243, 12.724], [5.693, 5.512, 12.542], [9.297, 10.395, 16.925], [7.594, 3.043, 12.748], [9.955, 1.777, 15.77], [1.753, 3.031, 12.647], [6.046, 5.132, 15.283], [6.399, 10.054, 17.003], [5.455, 3.475, 13.663], [4.307, 1.333, 18.026], [3.957, 6.143, 11.283]]}, "run_times": ["melt and quench of 2 cells with the learned potential PET-MAD, 64 runs (164 atoms): 2,234 to 7,259 s each on 4 vCPUs (AMD EPYC, Intel Xeon).", "r²SCAN relaxation, 128 runs (164 atoms): 120 to 1,363 s each on 16 vCPUs (AMD EPYC, Intel Xeon).", "HSE06 single point, 4 runs (164 atoms): 431 to 812 s each on 16 vCPUs (AMD EPYC, Intel Xeon)."]}